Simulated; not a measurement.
{"subject": "AlP with Ge on 6.25% of the Al sites (1.5×10²¹ cm⁻³)", "series": ["Dopants on 6.25% of the Al sites of AlP (1.5×10²¹ cm⁻³)", "Ge on Al in AlP"], "host": {"name": "AlP", "space_group": "F-43m", "conventional_vectors_ang": {"a": [5.478, 0.0, 0.0], "b": [0.0, 5.478, 0.0], "c": [0.0, 0.0, 5.478]}, "about": "Its lattice was relaxed beforehand in our DFT code, with r²SCAN.", "conduction_edge_at": "X", "valence_edge_at": "Γ"}, "cell": {"about": "One neutral dopant in a periodic cell with the undoped lattice, so the dopants form an ordered array, all of them substitutional, with no pairs, clusters or compensating defects. It doesn't show whether so much can be dissolved, or how much of it would be active in a real sample. In particular, one neutral dopant can't form a negative DX centre by taking another's electron.", "formula": "Al15P16Ge", "nearest_dopants_apart_ang": 9.5, "vectors_ang": [[-5.478, 5.478, 5.478], [5.478, -5.478, 5.478], [5.478, 5.478, -5.478]]}, "structure": {"method": "r²SCAN in VASP 6.6.1 (our patched build), on a k-mesh of 3×3×3, through Γ, with our own optimiser. PBEsol first relaxed 6 starts with no symmetry in a cell of 64 atoms: the dopant on its site, with its neighbours moved out or in, with a bond broken in either of two ways, and shaken. r²SCAN then relaxed the lowest few there, each with the symmetry that it nearly had, and the best once more with no symmetry and a bond stretched. The lowest, and up to three others that might be lower at this concentration, were then relaxed in this cell. A form with less symmetry is taken only if it's lower by about 0.03 eV. In r²SCAN, a dopant whose valence differs from the replaced atom's began with a moment, and unless one is given lost it, or was lower without it. A hybrid's own relaxation, which wasn't run, might trap a carrier that this leaves free. On a k-mesh of 6×6×6, shifted off Γ, the best form's forces were large, so it was relaxed again there.", "site": "Al site, beside 4 P", "point_group": "-43m", "keeps_the_site's_symmetry": true, "dopant's_move_ang": 0.0, "bonds_ang": ["P 2.396", "P 2.396", "P 2.396", "P 2.396"], "the_replaced_atom's_bonds_ang": ["P 2.372", "P 2.372", "P 2.372", "P 2.372"], "atoms_near_the_dopant_ang": ["Ge 0.000 0.000 0.000", "P 1.383 -1.383 -1.383", "P -1.383 1.383 -1.383", "P -1.383 -1.383 1.383", "P 1.383 1.383 1.383", "Al 0.017 -2.745 2.745", "Al 0.017 2.745 -2.745", "Al -2.745 0.017 2.745", "Al 2.745 2.745 -0.017", "Al 2.745 -0.017 2.745", "Al -2.745 2.745 0.017", "Al -0.017 2.745 2.745", "Al -0.017 -2.745 -2.745", "Al 2.745 0.017 -2.745", "Al 2.745 -2.745 0.017", "Al -2.745 -0.017 -2.745", "Al -2.745 -2.745 -0.017"]}, "lattice_strain": {"method": "r²SCAN in VASP 6.6.1 (our patched build): the doped cell's stress, less the undoped cell's and corrected for the plane waves' cutoff and the forces left on its atoms, over the host's stiffness. This is the strain that would free the cell, to first order, averaged over the dopant's orientations. It includes the free carriers' own effect. The bands below are at the undoped lattice, and the gap's further change is the undoped host's under this strain, in r²SCAN.", "known_error": "Against measured lattices, for 17 dopants in Si, Ge, diamond, GaAs, GaSb and two oxides, the median error in the strain over the dopants' density was 0.25 Å³, or 9%, with every sign right, which passed our check. In those oxides, Nb's in SrTiO₃ was 1% too large, and Sn's in In₂O₃ 37% too small. It has no layered host.", "mean_linear_strain_percent": -0.014, "linear_strain_over_the_dopants'_density_ang3": -0.09, "gap's_further_change_eV": -0.001}, "bands": {"method": "Each method is a self-consistent run in VASP 6.6.1 (our patched build) on the structure above, with a Gaussian smearing of 0.08 eV and no spin–orbit coupling. Our own script unfolds its orbitals by projecting them on the host's Bloch states. A doped cell's band edge is where most of the weight of the host's edge state has gone, so the dopant's own states may lie in the gap beyond it. Where the dopant splits degenerate states, an edge or valley is the mean of those that fold onto one k-point of the cell. Changes are from the same cell with no dopant, and an edge's own shift is against the mean potential at the cores of the host's atoms beyond the dopant's neighbours. A share on an atom is that of the weight within all the atoms' spheres. Carriers count as free where over half of their orbital (or 35%, if that gives a whole number of them) lies on the host's few states nearest the edge, or nearly all on its nearest dozen, and the edge itself holds some. Two filled orbitals that share one such state evenly count as one. The plane waves reach 430 eV, with the PAW files Al_GW, Ge_d_GW and P_GW. The undoped host's Fermi surface for that many carriers comes from fine k-meshes of its primitive cell, in the same method, at 0 K, and gives the rigid bands' values. The unfolded band's shift and slope at 2 pairs of k-points then give the values with the dopant, and those with the same carriers in a uniform background in its place. Those points lie away from the array's Bragg planes, on HSE06's surface for the nearest of 0.5, 1, 2 or 3 carriers in the cell. An ordered array also slows an orbital just by mixing in the host's states that it folds nearby, as a random alloy wouldn't. So the slope is divided by that which the same mixture of up to 14 of the nearest would have in the rigid bands. The Fermi level and the edges keep the array's repulsion between those states, except among nearly level ones, whose mean is taken. The optical mass is ne²/ε₀ωp², with ωp unscreened, so a measured plasma edge lies lower by about √ε∞. It has no enhancement by phonons. None of these functionals has the carriers' dynamical screening, which narrows a real doped crystal's gap, and only the hybrid has part of their exchange. Levels are from the doped cell's valence edge, and their ranges are over the k-points that were run. The dopant's own are the states with over a quarter of their weight on it, within the energies that were looked at.", "known_error": "The masses missed our check against measured plasma energies: for 10 pairs of host and dopant, HSE06's median error was 32%, and the meta-GGAs' 19 to 34%. In HSE06, Mo in In₂O₃ got no mass, and counts as a miss. P in Ge was within 1%, Sn in In₂O₃ about 10% too light, C in GaAs 45% too heavy, and Nb in SrTiO₃ 65% too light. Two labs' masses for Al in ZnO themselves differ by a factor of 1.8. The rise of the absorption edge, or of the Fermi level over the valence edge, missed our check: for 10 donors in oxides and GaN, HSE06's was always above the measured one, by a median of 0.24 eV, or 82%, and the meta-GGAs' by 0.23 to 0.29 eV. It had the right order in 39 of the 41 pairs of one lab's samples that differ by over 0.05 eV. The gap's narrowing by carriers missed our check: for Si in β-Ga₂O₃ and Zn in GaAs, HSE06 gave only about 12% of that inferred from measurements, and the meta-GGAs about 5%. Which of a dopant's carriers are bound, and its own levels, weren't checked against measurements, and one dopant in a cell can't be a mixture of charge states. Mo on 6.25% of In₂O₃'s In sites has no free electrons here in HSE06, though measured Mo-doped films have 2 to 5×10²⁰ cm⁻³. In our tests on F in ZnO and Al in Si, a cutoff of 620 eV with finer grids moved the meta-GGAs' change of gap, Fermi level and mass by at most 1%. For Al in 54 atoms of Si, a finer k-mesh moved HSE06's by 3%, 1% and under 1%. The array's shape matters. For 147 dopants in two shapes of cell, scaled to one concentration, r²SCAN's change of gap differed by a median of 0.012 eV (28% of it), and for one in ten by over 0.04 eV, or more than its own size. Between two shapes of cell, for 120 donors and acceptors in r²SCAN, the dopant's effect on the Fermi level differed by a median of 0.006 eV (2% of its depth), and for one in ten by over 0.04 eV (9%). Its effect on the mass differed by under 4% of the mass for nine in ten.", "HSE06, a screened hybrid": {"k_mesh": "2×2×2, shifted off Γ", "spin": "It was started with a moment, and the array's moments are all parallel. An edge's level is the two spins' mean.", "outcome": "Each dopant gives 1 free electron to the host's conduction band, or 1.5×10²¹ cm⁻³.", "moment_bohr_magnetons": {"in_the_dopant's_sphere": 0.11, "in_its_neighbours'": 0.13}, "undoped_gap_eV": 2.284, "gap_change_eV": -0.026, "conduction_edge": {"shift_eV": -0.073, "weight_kept_percent": 99, "on_the_dopant_percent": 6.0, "minority_spin_over_majority_eV": 0.11}, "valence_edge": {"shift_eV": -0.047, "weight_kept_percent": 99, "on_the_dopant_percent": 1.1, "minority_spin_over_majority_eV": 0.016}, "free_electrons": {"undoped_in_a_uniform_background": {"gap_change_eV": -0.074, "fermi_level_above_the_conduction_edge_eV": 0.548, "optical_mass_in_electron_masses": 0.432, "unscreened_plasma_energy_eV": 2.2}, "undoped_with_rigid_bands": {"fermi_level_above_the_conduction_edge_eV": 0.534, "optical_mass_in_electron_masses": 0.443, "unscreened_plasma_energy_eV": 2.18, "states_at_the_fermi_level_per_eV_cm3": 5.2e+21}}, "notes": ["We couldn't follow the unfolded band at the sampled k-points, where the dopant mixes strongly with it or another band crosses it, so it's given no Fermi level or mass."]}, "r²SCAN, a meta-GGA": {"k_mesh": "6×6×6, shifted off Γ", "spin": "It was started with a moment, and lost it.", "outcome": "The dopant mixes so strongly with the host's conduction band that its electrons are neither clearly free nor clearly bound, so they are given no number, Fermi level or mass.", "undoped_gap_eV": 1.933, "gap_change_eV": -0.009, "conduction_edge": {"shift_eV": -0.057, "weight_kept_percent": 99, "on_the_dopant_percent": 6.5}, "valence_edge": {"shift_eV": -0.048, "weight_kept_percent": 99, "on_the_dopant_percent": 1.0}, "notes": ["It may also have a state with a moment, as another method does. Their energies weren't compared."]}, "TASK, a meta-GGA made for band gaps": {"k_mesh": "6×6×6, shifted off Γ", "spin": "It was started with a moment, and the array's moments are all parallel. An edge's level is the two spins' mean.", "outcome": "The dopant mixes so strongly with the host's conduction band that its electrons are neither clearly free nor clearly bound, so they are given no number, Fermi level or mass.", "moment_bohr_magnetons": {"cell": 0.86, "in_the_dopant's_sphere": 0.17, "in_its_neighbours'": 0.19}, "undoped_gap_eV": 2.492, "gap_change_eV": -0.027, "conduction_edge": {"shift_eV": -0.061, "weight_kept_percent": 99, "on_the_dopant_percent": 6.7, "minority_spin_over_majority_eV": 0.08}, "valence_edge": {"shift_eV": -0.035, "weight_kept_percent": 99, "on_the_dopant_percent": 1.1, "minority_spin_over_majority_eV": 0.027}, "dopant's_own_levels": [{"shell": "s", "lies": "in the conduction band", "spin": "majority", "mean_eV": 2.5, "range_eV": [2.31, 2.59], "filled_percent": 86, "on_the_dopant_percent": 31}], "energies_looked_at_eV": [-1.0, 5.4]}, "LAK, a meta-GGA made for gaps and bonding": {"k_mesh": "6×6×6, shifted off Γ", "spin": "It was started with a moment, and the array's moments are all parallel. An edge's level is the two spins' mean.", "outcome": "The dopant mixes so strongly with the host's conduction band that its electrons are neither clearly free nor clearly bound, so they are given no number, Fermi level or mass.", "moment_bohr_magnetons": {"cell": 0.8, "in_the_dopant's_sphere": 0.15, "in_its_neighbours'": 0.17}, "undoped_gap_eV": 2.399, "gap_change_eV": -0.014, "conduction_edge": {"shift_eV": -0.054, "weight_kept_percent": 99, "on_the_dopant_percent": 6.6, "minority_spin_over_majority_eV": 0.044}, "valence_edge": {"shift_eV": -0.041, "weight_kept_percent": 99, "on_the_dopant_percent": 1.1, "minority_spin_over_majority_eV": 0.02}, "dopant's_own_levels": [{"shell": "s", "lies": "in the conduction band", "spin": "majority", "mean_eV": 2.44, "range_eV": [2.25, 2.54], "filled_percent": 82, "on_the_dopant_percent": 30}], "energies_looked_at_eV": [-1.0, 5.1]}}, "run_times": ["PBEsol relaxation of a doped cell in VASP, 6 runs (64 atoms): 183 to 322 s each on 8 vCPUs (AMD EPYC, Intel Xeon).", "r²SCAN relaxation of a doped cell in VASP, 2 runs (32 to 64 atoms): 549 to 636 s each on 16 vCPUs (AMD EPYC).", "r²SCAN relaxation of a doped cell in VASP (64 atoms): 1,509 s on 32 vCPUs (AMD EPYC).", "r²SCAN relaxation of a doped cell in VASP, 2 runs (32 atoms): 292 to 340 s each on 8 vCPUs (AMD EPYC, Intel Xeon).", "r²SCAN bands of the doped cell in VASP, 2 runs (32 atoms): 282 to 594 s each on 16 vCPUs (AMD EPYC).", "r²SCAN stress of the doped cell in VASP, 2 runs (32 atoms): 824 to 970 s each on 16 vCPUs (AMD EPYC, Intel Xeon).", "r²SCAN stress of the undoped cell in VASP (32 atoms): 374 s on 16 vCPUs (Intel Xeon).", "r²SCAN bands of the undoped cell in VASP (32 atoms): 309 s on 16 vCPUs (Intel Xeon).", "r²SCAN bands of the undoped cell with carriers in a uniform background in VASP (32 atoms): 257 s on 16 vCPUs (Intel Xeon).", "TASK bands of the doped cell in VASP (32 atoms): 539 s on 16 vCPUs (AMD EPYC).", "TASK bands of the undoped cell in VASP (32 atoms): 536 s on 16 vCPUs (AMD EPYC).", "LAK bands of the doped cell in VASP (32 atoms): 648 s on 16 vCPUs (Intel Xeon).", "LAK bands of the undoped cell in VASP (32 atoms): 295 s on 16 vCPUs (AMD EPYC).", "HSE06 bands of the doped cell in VASP (32 atoms): 485 s on 32 vCPUs (Intel Xeon).", "HSE06 bands of the undoped cell in VASP (32 atoms): 280 s on 32 vCPUs (AMD EPYC).", "HSE06 bands of the undoped cell with carriers in a uniform background in VASP (32 atoms): 263 s on 32 vCPUs (Intel Xeon)."]}